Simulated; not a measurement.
{"formula": "K2PrCl5", "space_group": "Pnma", "property": "lattice thermal conductivity", "of": {"temperature_K": 300}, "method": {"name": "the phonons' Boltzmann equation with three-phonon, four-phonon and isotope scattering, and wave-like tunnelling between branches, on forces from r²SCAN+rVV10", "program": "Our DFT code, phono3py 4.13 and FourPhonon 1.3, with our own scripts for the force constants", "known_error": "In our test of r²SCAN near 300 K on 7 crystals with such strongly damped phonons, it was typically a factor of 1.4 from the measured value, and mostly too low."}, "notes": ["The crystal is taken as perfectly ordered, and any mixing of its elements on one kind of site, as in a solid solution, would usually lower the conductivity, and greatly if their masses differ widely.", "The conductivity is a mean over directions, for the perfect lattice as it is at 0 K, whether or not that survives to this temperature.", "The force constants were fitted to the forces in 46 randomly displaced supercells, with Born charges found by perturbation theory in our DFT code with r²SCAN.", "The strongest bonds set the cubic forces' share, which says little of a loosely held atom.", "The carriers' medians are weighted by the heat that each mode carries, and that of the free path needn't be the product of the other two. These medians follow whichever modes still carry the heat, so more scattering can raise them.", "Branches are counted from the lowest at each wavevector.", "The phonons' mesh has 175 wavevectors, and a listed mode's share of the heat is that of all its equivalent wavevectors together. The modes nearest Γ also stand for the longer waves that the mesh misses, so their shares, and those of the lowest frequencies, depend on the mesh.", "Tunnelling between branches is in the conductivity, and is left out of the shares of the heat and of the medians.", "The 4f levels of Pr, which scatter phonons and hold heat in a real crystal, are left out.", "An element's sites are numbered in the order in which the structure lists them.", "Wavevectors q are in the reciprocal axes of the conventional cell.", "Our tests of these vibrations against measurement had no crystal with a partly filled 4f shell in the core.", "The remaining notes are on the crystal's structure and ground state.", "Pr is calculated as trivalent, with its 4f electrons held in the core, so their moment and levels are left out. Its PAW file is pslibrary's, regenerated with an added f projector that was set by agreement with VASP.", "The gap in r²SCAN+rVV10 is usually too narrow, but the 4f levels that are left out, above all Pr's and Tb's, can really lie inside a wide gap, and make the real one narrower still."], "caution": "Some of these results are doubtful; see the notes after them.", "structure": {"cell": {"a": 12.538, "b": 8.75, "c": 7.908}, "sites": [["K", "8d", 0.1718, 0.0058, 0.0524], ["Pr", "4c", 0.0075, 0.25, 0.5799], ["Cl", "4c", 0.0057, 0.25, 0.9344], ["Cl", "4c", 0.184, 0.25, 0.3664], ["Cl", "4c", 0.2898, 0.25, 0.8319], ["Cl", "8d", 0.0796, 0.545, 0.6692]], "relaxed_in": "r²SCAN+rVV10", "starting_structure": "a calculated one from the Materials Project"}, "values": {"conductivity_W_per_m_K": 0.8, "conductivity_by_axis_W_per_m_K": {"a": 0.71, "b": 0.99, "c": 0.72}, "isotopically_pure_conductivity_W_per_m_K": 0.81, "conductivity_in_100_nm_grains_W_per_m_K": 0.71, "conductivity_by_axis_within_one_100_nm_grain_W_per_m_K": {"a": 0.61, "b": 0.88, "c": 0.63}, "frequency_below_which_heat_is_carried_in_100_nm_grains_cm-1": {"50%": 36, "90%": 109}, "percent_of_heat_by_the_lowest_three_branches_in_100_nm_grains": 63, "lattice_thermal_diffusivity_mm2_per_s": 0.55, "isochoric_heat_capacity_MJ_per_m3_K": 1.46, "heat_carriers": {"median_free_path_nm": 11, "median_speed_km_per_s": 1.8, "median_lifetime_ps": 5.6, "percent_of_heat_capacity_that_carries_half_the_heat": 0.7}, "frequency_below_which_heat_is_carried_cm-1": {"50%": 32, "90%": 97}, "percent_of_heat_by_frequency_cm-1": {"0 to 20": 23, "20 to 40": 43, "40 to 60": 16, "60 to 80": 5, "80 to 100": 4, "100 to 120": 3, "120 to 140": 2, "140 to 160": 1, "over 160": 4}, "percent_of_heat_by_branch": {"1": 26, "2": 20, "3": 23, "4": 3, "5": 5, "6": 2, "7 to 96": 21}, "modes_that_carry_the_most_heat": [{"branch": 3, "at": "q = (0, 1/5, 0)", "equivalent_wavevectors": 2, "frequency_cm-1": 31, "speed_km_per_s": 3.9, "lifetime_ps": 12, "percent_of_heat": 4.0}, {"branch": 1, "at": "q = (1/5, 1/5, 1/7)", "equivalent_wavevectors": 8, "frequency_cm-1": 21, "speed_km_per_s": 1.8, "lifetime_ps": 18, "percent_of_heat": 3.1}, {"branch": 3, "at": "q = (1/5, 0, 0)", "equivalent_wavevectors": 2, "frequency_cm-1": 18, "speed_km_per_s": 3.1, "lifetime_ps": 22, "percent_of_heat": 3.0}, {"branch": 1, "at": "q = (1/5, 0, 0)", "equivalent_wavevectors": 2, "frequency_cm-1": 10, "speed_km_per_s": 1.9, "lifetime_ps": 58, "percent_of_heat": 2.8}, {"branch": 3, "at": "q = (0, 0, 1/7)", "equivalent_wavevectors": 2, "frequency_cm-1": 22, "speed_km_per_s": 3.5, "lifetime_ps": 14, "percent_of_heat": 2.8}, {"branch": 3, "at": "q = (1/5, 0, 1/7)", "equivalent_wavevectors": 4, "frequency_cm-1": 26, "speed_km_per_s": 3.1, "lifetime_ps": 10, "percent_of_heat": 2.7}, {"branch": 3, "at": "q = (1/5, 1/5, 0)", "equivalent_wavevectors": 4, "frequency_cm-1": 36, "speed_km_per_s": 3.6, "lifetime_ps": 5.6, "percent_of_heat": 2.5}, {"branch": 2, "at": "q = (0, 1/5, 1/7)", "equivalent_wavevectors": 4, "frequency_cm-1": 20, "speed_km_per_s": 2.0, "lifetime_ps": 17, "percent_of_heat": 2.4}], "heat_capacity_weighted_anharmonic_linewidth_percent_of_frequency": 4.3, "cubic_forces_at_classical_thermal_displacements_percent_of_harmonic": 25, "four_phonon_percent_of_heat_carrying_phonons_scattering": 11, "tunnelling_percent_of_conductivity": 31}, "ground_state": {"method": "r²SCAN+rVV10", "program": "our DFT code", "energy_above_hull_meV_per_atom": 0, "magnetic_order_without_4f_moments": "none"}, "notes_on_the_results": {"notes": ["The conductivity would be 9% higher without four-phonon scattering, and unchanged in the relaxation-time approximation.", "Our own correction for the longest sound waves, which phono3py's mesh samples poorly, gives 11% of the conductivity.", "The grains' walls are taken to scatter every phonon. The conductivity in grains includes 0.25 W/(m K) of tunnelling, which was calculated again with the walls' scattering added to the modes' widths. The values by axis within one grain include tunnelling.", "Tunnelling isn't calculated again for the mean values without four-phonon scattering and with one isotope of each element, but is held at 0.25 W/(m K).", "By the fitted force constants, the lowest optical mode at Γ is 44 cm⁻¹, moving the atoms mostly along c, with 52% of its kinetic energy on Pr and 43% on Cl (23% on Cl4 and 12% on Cl1); and the lowest mode of the waves that double the cell, at q = (1/2, 0, 0), is 24 cm⁻¹, moving the atoms mostly along c, with 43% of its kinetic energy on Cl (19% on Cl4), 36% on Pr and 20% on K. Under 40 cm⁻¹ the fit can be off by tens of cm⁻¹, and can hide a weak instability. A mode can be low because its atoms are heavy, so these shares needn't show which atom is held most loosely.", "At 300 K its phonons are strongly damped. Heat then also shifts their frequencies, which is left out, and can change the value by a third or more.", "A separate calculation of its harmonic spectrum, by frozen waves, found no imaginary mode at its own wavevectors."]}, "run_times": {"this_property": ["Drawing of randomly displaced supercells: 2 s on 4 vCPUs (AMD EPYC).", "Our DFT code, r²SCAN+rVV10 single point, 50 runs: from 6 s (96 atoms, 1 k-point) to 43 s (160 atoms, 2 k-points) on 16 vCPUs (AMD EPYC), summing to 17 min.", "Our DFT code, r²SCAN DFPT permittivity and Born charges with their ground state (32 atoms, 18 k-points): 4.8 min on 16 vCPUs (AMD EPYC).", "phono3py and FourPhonon, phonon Boltzmann transport with three-phonon scattering and randomly sampled four-phonon processes, after a fit of force constants to given forces (32 atoms, 175 three-phonon q-points): 6.5 min on 16 vCPUs (AMD EPYC).", "Together these used 7.7 vCPU-hours."]}}